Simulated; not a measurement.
{"formula": "LiLaPaN3", "space_group": "Cmcm", "property": "refractive index and optical absorption", "method": {"name": "r²SCAN with spin–orbit coupling, by independent particles, with the shift that would give HSE06's gap without the coupling, and without excitons, local fields or phonons", "program": "dft", "known_error": "In our tests it missed 15 measured gaps of compounds of Tl, Pb or Bi by 0.4 eV on average, mostly too low, and eight refractive indices were 4% too high."}, "notes": ["Each transition is smeared by 0.1 eV, which limits how well an onset is placed.", "The remaining notes are on the crystal's structure and ground state.", "Few compounds of Pa have been made, so a missing competing phase is likelier than usual.", "The gap in r²SCAN is typically 20 to 30% too narrow, by our tests.", "With spin–orbit coupling a gap in r²SCAN is usually too narrow, so it needn't be nearer the real one than the gap without."], "values": {"refractive_index_at_long_wavelengths": 2.69, "electronic_permittivity": 7.22, "refractive_index_at_589_nm": 2.89, "refractive_index_at_589_nm_by_polarisation": {"along a": 3.08, "along b": 2.84, "along c": 2.72}, "birefringence_at_long_wavelengths": 0.263, "birefringence_at_589_nm": 0.358, "abbe_number": null, "onset_of_direct_absorption_at_1_per_μm_eV": 2.49, "onset_above_band_gap_eV": 0.68, "onset_of_direct_absorption_at_10_per_μm_eV": 3.27, "direct_absorption_at_589_nm_per_μm": 0, "efficiency_of_an_ideal_solar_cell_0.5_μm_thick_by_direct_absorption_percent": 9.2}, "structure": {"cell": {"a": 3.547, "b": 11.116, "c": 8.757}, "sites": [["Li", "4c", 0, 0.4727, 0.25], ["La", "4c", 0, 0.7376, 0.25], ["Pa", "4a", 0, 0, 0], ["N", "4c", 0, 0.0771, 0.25], ["N", "8f", 0, 0.3799, 0.0642]], "relaxed_in": "r²SCAN", "starting_structure": "a calculated one from the Alexandria database"}, "ground_state": {"method": "r²SCAN", "program": "dft", "energy_above_hull_meV_per_atom": 38, "magnetic_order": "none"}, "notes_on_the_results": {"notes": ["Every transition is moved up by 0.67 eV, which without the coupling would make the least direct gap 2.59 eV, as in HSE06. The coupling narrows r²SCAN's least direct gap by 0.28 eV, to 1.64 eV, which the shift makes 2.31 eV. It narrows r²SCAN's band gap by 0.31 eV, and the same change turns the 2.12 eV in HSE06 into 1.81 eV.", "Some polarisation reaches 1 per μm at 2.32 eV, and at 2.85 eV all of them do, a spread of 0.54 eV. By axis, it is first reached at 2.32 eV along a, 2.83 eV along b and 2.85 eV along c.", "Up to 9 eV, the mean ε₂, smoothed by 0.1 eV, has a peak of 9.3 at 4.8 eV.", "The mean index rises by 0.1884 from 656 to 486 nm, for an Abbe number of 10.0, which doesn't count, since the crystal absorbs at or near those wavelengths.", "Sunlight (AM1.5G) offers 19.4 mA/cm² above the band gap of 1.81 eV, of which a film 500 nm thick on a mirror, with no reflection at its front, absorbs 6.8 by direct transitions. With only the radiative loss of a perfect absorber with that gap, a film's efficiency would be 9.2%. With so indirect a gap a real film also absorbs with a phonon's help, as silicon does, and could be far more efficient.", "Without the coupling, by the same functional and shift, absorption would reach 1 per μm at 2.63 eV, which is 0.51 eV above its band gap of 2.12 eV; the spread between polarisations would be 0.41 eV; the index at 589 nm would be 2.88; a film's efficiency would be 7.6%.", "r²SCAN misplaces the f levels of La and Pa, so the transitions from or to them are unreliable."]}, "run_times": {"this_property": ["r²SCAN single point (12 atoms, 81 k-points): 7 s on 4 vCPUs (Intel Xeon).", "HSE06 single point with band energies (12 atoms, 96 k-points, bands at 1 k-point): 1.9 min on 16 vCPUs (Intel Xeon).", "r²SCAN+SOC single point with band energies (12 atoms, 81 k-points, with a search for the band edges over many further k-points): 40 s on 16 vCPUs (Intel Xeon).", "r²SCAN+SOC single point with independent-particle optics (12 atoms, 96 k-points, 6,144-point k-mesh for the optics, 172 empty bands): 54 min on 32 vCPUs (Intel Xeon).", "r²SCAN single point with independent-particle optics (12 atoms, 96 k-points, 6,144-point k-mesh for the optics, 128 bands): 1.7 min on 16 vCPUs (Intel Xeon).", "r²SCAN single point with independent-particle optics (12 atoms, 96 k-points, 128 bands, k·p interpolation between the k-points): 50 s on 4 vCPUs (Intel Xeon).", "Together these used 30 vCPU-hours."]}}